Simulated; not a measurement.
{"formula": "Sc6SeO12", "space_group": "R-3", "property": "phonon spectrum", "method": {"name": "harmonic phonons by finite displacements in r²SCAN", "program": "The DFT code for the forces and phonopy 4.13 for the interpolation, with our own scripts for the force constants and sums", "known_error": "In our tests of r²SCAN on insulators without moments, the highest optical frequency at Γ, without any longitudinal shift, was typically 1.3% from the measured one (91 crystals) and the entropy at 298 K 1.2% (62), with nine in ten within about 6 and 4%, but one soft polar mode was 30% too low."}, "notes": ["The force constants are from frozen waves at 4 distinct wavevectors, on a superlattice that is at least 11 Å across.", "The LO–TO splitting is from Born charges and ε∞ found by perturbation theory with r²SCAN.", "The optical frequencies at Γ are without the shift of the longitudinal modes.", "The sums over the modes are given whether or not the crystal survives to each temperature, and leave out anharmonicity and thermal expansion.", "An instability between the calculated wavevectors could be missed, as could a weak one to a uniform strain.", "The Debye temperature is that of a Debye spectrum with the same mean frequency, and can lie far from the usual one, which rests on the sound waves.", "The dispersion's lines are in the reciprocal axes of the conventional cell, and run from Γ up to the wave that doubles the primitive cell. A point with * is interpolated, which is least sure for the lowest branches, and can make a real mode imaginary. At ζ = 0 the longitudinal modes have their shift for that direction.", "Wavevectors q are in the reciprocal axes of the conventional cell. After ≡ comes the shortest equivalent one.", "The remaining notes are on the crystal's structure and ground state.", "The gap in r²SCAN is typically 20 to 30% too narrow, by our tests."], "values": {"has_imaginary_modes": false, "highest_frequency_cm-1": 747, "optical_frequencies_at_gamma_cm-1": [152, 152, 171, 178, 191, 191, 215, 215, 232, 234, 234, 234, 252, 258, 258, 305, 305, 330, 330, 332, 338, 357, 357, 357, 373, 388, 388, 392, 395, 395, 449, 449, 450, 451, 451, 491, 495, 495, 497, 497, 503, 512, 546, 597, 597, 600, 607, 607, 618, 648, 648, 706, 706, 722], "highest_longitudinal_frequency_at_gamma_cm-1": 747, "frequencies_at_zone_boundary_cm-1": {"q = (0, 1/2, 1)": [101, 134, 148, 161, 167, 169, 175, 182, 199, 203, 215, 219, 221, 228, 242, 249, 253, 268, 281, 293, 312, 322, 332, 341, 346, 355, 362, 370, 379, 382, 392, 394, 410, 430, 441, 449, 467, 474, 481, 490, 496, 510, 514, 534, 551, 557, 580, 592, 613, 631, 648, 659, 664, 692, 697, 721, 736], "q = (1/2, 0, 1/2)": [115, 115, 127, 131, 158, 177, 177, 184, 186, 199, 200, 221, 227, 241, 252, 253, 262, 271, 286, 292, 318, 338, 338, 341, 347, 355, 360, 360, 371, 387, 399, 411, 413, 436, 438, 449, 460, 477, 487, 495, 497, 506, 517, 540, 554, 560, 561, 593, 620, 621, 635, 652, 666, 692, 700, 724, 730], "q = (0, 0, 3/2) ≡ (0, 1, 1/2)": [129, 137, 137, 154, 186, 186, 186, 186, 187, 206, 206, 218, 223, 223, 241, 241, 249, 249, 272, 277, 316, 316, 332, 332, 334, 334, 376, 391, 391, 397, 397, 409, 411, 416, 420, 420, 482, 482, 485, 498, 498, 509, 509, 532, 552, 552, 557, 606, 618, 618, 626, 671, 695, 695, 712, 722, 722]}, "dispersion_cm-1": {"(ζ, 0, 0)": {"ζ = 0": [0, 0, 0, 152, 152, 171, 178, 191, 204, 215, 215, 232, 234, 234, 251, 252, 258, 258, 305, 326, 330, 332, 335, 338, 357, 357, 357, 373, 388, 388, 392, 395, 406, 449, 449, 450, 451, 485, 491, 495, 497, 497, 503, 512, 546, 597, 597, 600, 604, 607, 619, 634, 648, 706, 706, 722, 747], "ζ = 3/4*": [109, 138, 153, 157, 160, 168, 183, 185, 190, 198, 205, 219, 219, 229, 249, 254, 259, 261, 278, 293, 298, 326, 328, 340, 347, 361, 363, 375, 380, 382, 399, 409, 417, 427, 430, 441, 468, 478, 482, 490, 499, 506, 517, 530, 547, 560, 572, 600, 615, 627, 646, 653, 670, 682, 713, 719, 733], "ζ = 3/2": [101, 134, 148, 161, 167, 169, 175, 182, 199, 203, 215, 219, 221, 228, 242, 249, 253, 268, 281, 293, 312, 322, 332, 341, 346, 355, 362, 370, 379, 382, 392, 394, 410, 430, 441, 449, 467, 474, 481, 490, 496, 510, 514, 534, 551, 557, 580, 592, 613, 631, 648, 659, 664, 692, 697, 721, 736]}, "(ζ, ζ, 0)": {"ζ = 0": [0, 0, 0, 152, 152, 171, 178, 191, 204, 215, 215, 232, 234, 234, 251, 252, 258, 258, 305, 326, 330, 332, 335, 338, 357, 357, 357, 373, 388, 388, 392, 395, 406, 449, 449, 450, 451, 485, 491, 495, 497, 497, 503, 512, 546, 597, 597, 600, 604, 607, 619, 634, 648, 706, 706, 722, 747], "ζ = 1/3*": [88, 111, 148, 159, 161, 171, 174, 186, 195, 204, 206, 210, 226, 236, 244, 255, 263, 267, 275, 298, 321, 323, 336, 342, 346, 351, 358, 369, 376, 384, 394, 402, 422, 431, 437, 445, 467, 477, 484, 489, 495, 509, 514, 542, 545, 558, 575, 586, 616, 626, 643, 658, 664, 691, 701, 721, 739], "ζ = 1/2": [101, 134, 148, 161, 167, 169, 175, 182, 199, 203, 215, 219, 221, 228, 242, 249, 253, 268, 281, 293, 312, 322, 332, 341, 346, 355, 362, 370, 379, 382, 392, 394, 410, 430, 441, 449, 467, 474, 481, 490, 496, 510, 514, 534, 551, 557, 580, 592, 613, 631, 648, 659, 664, 692, 697, 721, 736]}, "(0, 0, ζ)": {"ζ = 0": [0, 0, 0, 152, 152, 178, 178, 191, 191, 215, 215, 232, 234, 234, 249, 252, 258, 258, 305, 305, 330, 330, 332, 355, 357, 357, 357, 373, 388, 388, 395, 395, 449, 449, 449, 451, 451, 491, 495, 495, 496, 497, 497, 512, 538, 597, 597, 600, 607, 607, 607, 648, 648, 706, 706, 709, 722], "ζ = 3/4*": [129, 129, 134, 155, 155, 170, 170, 177, 199, 205, 208, 208, 232, 232, 247, 250, 250, 268, 292, 292, 296, 334, 334, 350, 350, 355, 363, 363, 370, 391, 404, 404, 429, 432, 440, 440, 469, 469, 479, 479, 504, 513, 520, 520, 547, 570, 570, 612, 625, 625, 628, 660, 660, 670, 719, 719, 722], "ζ = 3/2": [129, 137, 137, 154, 186, 186, 186, 186, 187, 206, 206, 218, 223, 223, 241, 241, 249, 249, 272, 277, 316, 316, 332, 332, 334, 334, 376, 391, 391, 397, 397, 409, 411, 416, 420, 420, 482, 482, 485, 498, 498, 509, 509, 532, 552, 552, 557, 606, 618, 618, 626, 671, 695, 695, 712, 722, 722]}}, "density_of_states": {"bin_width_cm-1": 40, "percent_of_modes": [0, 0, 2, 5, 8, 8, 8, 4, 9, 8, 7, 6, 8, 5, 4, 5, 4, 4, 3]}, "mean_frequency_cm-1": 393, "mean_frequency_by_element_cm-1": {"Sc": 279, "Se": 322, "O": 456}, "debye_temperature_of_the_mean_frequency_K": 754, "widest_gap_cm-1": 0, "zero_point_energy_meV_per_atom": 73.1, "vibrational_free_energy_meV_per_atom": {"50 K": 73, "100 K": 72, "200 K": 66, "298 K": 54, "600 K": -20, "1000 K": -173}, "vibrational_entropy_J_per_K_mol_atoms": {"50 K": 0.4, "100 K": 2.6, "200 K": 9.3, "298 K": 15.7, "600 K": 30.4, "1000 K": 42.4}, "isochoric_heat_capacity_J_per_K_mol_atoms": {"50 K": 1.3, "100 K": 5.7, "200 K": 13.8, "298 K": 18.3, "600 K": 22.9, "1000 K": 24.2}, "isochoric_specific_heat_at_298_K_J_per_g_K": 0.644, "mean_on_site_force_constant_N_per_m": {"Sc": 251, "Se": 613, "O": 221}, "rms_displacement_along_one_axis_at_298_K_Å": {"Sc": 0.065, "Se": 0.051, "O": 0.072}, "rms_displacement_along_one_axis_at_0_K_Å": {"Sc": 0.041, "Se": 0.03, "O": 0.053}, "rms_displacement_by_axis_at_298_K_Å": {"Sc": {"c": 0.064, "perpendicular to c": 0.066}, "Se": {"c": 0.051, "perpendicular to c": 0.05}, "O": {"c": 0.07, "perpendicular to c": 0.073}}}, "structure": {"cell": {"a": 9.091, "c": 8.712}, "sites": [["Sc", "18f", 0.0406, 0.2545, 0.6417], ["Se", "3a", 0, 0, 0], ["O", "18f", 0.0283, 0.2225, 0.3993], ["O", "18f", 0.0399, 0.1841, 0.8875]], "relaxed_in": "r²SCAN", "starting_structure": "a calculated one from the Alexandria database"}, "ground_state": {"method": "r²SCAN", "program": "dft", "energy_above_hull_meV_per_atom": 2, "magnetic_order": "none"}, "notes_on_the_results": {"notes": ["The zone's boundary is listed only where a wave doubles the cell. The softest mode there has 63% of its kinetic energy on Sc and 37% on O, and moves the atoms mostly perpendicular to c.", "The spectrum has no gap wider than 6 cm⁻¹."]}, "run_times": {"this_property": ["r²SCAN single point (19 atoms, 128 k-points): 17 s on 4 vCPUs (AMD EPYC).", "r²SCAN single point, 91 runs: from 11 s (19 atoms, 128 k-points) to 40 s (38 atoms, 64 k-points) on 16 vCPUs, summing to 39 min.", "r²SCAN DFPT permittivity and Born charges with their ground state (19 atoms, 54 k-points, further k-points of its own for the field's response): 30 s on 4 vCPUs (Intel Xeon 6975P-C).", "phonopy, phonon spectrum and thermal properties from given force constants (19 atoms): 10 s on 4 vCPUs (Intel Xeon).", "phonopy, phonon density of states from given force constants (19 atoms): 3 s on 4 vCPUs (Intel Xeon).", "phonopy, phonon dispersion from given force constants (19 atoms): 2 s on 4 vCPUs (Intel Xeon).", "Together these used 10 vCPU-hours."]}}